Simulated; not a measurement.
{"formula": "Sm5Tl3", "space_group": "I4/mcm", "property": "a calculation that gave no result", "of": {"calculation": "a slab", "settings": {"faces": 3, "most_electrons": 2100, "hybrid_electrons": 1200, "states": true, "thickness": 12, "hybrid": false}, "face": "(1 1 0)", "cut": "2 of 2"}, "method": {"name": "a slab, for the crystal as relaxed in r²SCAN", "program": "our DFT code"}, "notes": ["The remaining notes are on the crystal's structure and ground state.", "Sm is calculated as trivalent, with its 4f electrons held in the core, so their moment and levels are left out. Its PAW file is pslibrary's, regenerated with an added f projector that was set by agreement with VASP.", "The ground state's values with spin–orbit coupling are our DFT code's without it, plus the changes that VASP finds in r²SCAN, since our DFT code can't add it with our PAW files that hold 4f electrons in the core."], "caution": "The crystal's structure or ground state is in some doubt; see the notes after the results.", "structure": {"cell": {"a": 12.39, "c": 6.23}, "sites": [["Sm", "4b", 0, 0.5, 0.25], ["Sm", "16k", 0.0851, 0.217, 0], ["Tl", "4a", 0, 0, 0.25], ["Tl", "8h", 0.1599, 0.6599, 0]], "relaxed_in": "r²SCAN", "starting_structure": "a calculated one from the Materials Project"}, "ground_state": {"method": "r²SCAN", "program": "our DFT code", "energy_above_hull_meV_per_atom": 0, "magnetic_order_without_4f_moments": "ferromagnetic", "kind_of_order_is_decided_in_this_method": false}, "notes_on_the_results": {"notes": ["The slab of (1 1 0) gave no values. A run needed more time or memory than it was given.", "The remaining notes are on the crystal's structure and ground state.", "Learned potentials relaxed some other structures of this formula and put them higher, and DFT didn't calculate them, so one may still be lower.", "The magnetic order is undecided, since the lowest states are too close to rank with confidence. DFT often gives a metal weak moments, outside its 4f shells, that the real one lacks, so this one's may not be real. In the real crystal, ordered 4f spins can induce such weak moments, and set their order."]}, "run_times": {"this_calculation": ["The learned potential PET-OMat, first guess at the structure, which DFT may not use (16 atoms): 8 s on 4 vCPUs (AMD EPYC).", "The learned potential PET-OMat, screening and relaxations of candidate slabs, 3 runs (at most 96 atoms): from 63 s (1 face) to 6.0 min (12 faces) on 16 vCPUs, summing to 8.8 min.", "Our DFT code, r²SCAN relaxation in a fixed cell, 4 runs (spin-polarised, cell with vacuum): from 2.6 min (32 atoms, 18 k-points, 5 steps) to 19 min (64 atoms, 18 k-points, 6 steps) on 16 vCPUs (AMD EPYC), summing to 49 min.", "Our DFT code, r²SCAN single point, 7 runs (spin-polarised): from 2.8 min (16 atoms, 432 k-points) to 9.8 min (32 atoms, 81 k-points, cell with vacuum) on 16 vCPUs (AMD EPYC), summing to 37 min.", "Our DFT code, r²SCAN single point, with its SCF unconverged, 2 runs (64 atoms, 36 k-points, spin-polarised, cell with vacuum): 75 min to 2.8 h each on 32 vCPUs (AMD EPYC).", "Our DFT code, r²SCAN single point, out of memory (64 atoms, 36 k-points, spin-polarised, cell with vacuum): 5 s on 32 vCPUs (AMD EPYC).", "Together these used 156 vCPU-hours."]}}